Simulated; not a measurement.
{"formula": "Na2(SH)Br", "space_group": "P2_1/m", "property": "effective masses", "method": {"name": "r²SCAN without spin–orbit coupling or phonons, as the bare bands' conductivity masses, averaged over each edge's carriers at 300 K", "program": "The DFT code and BoltzTraP2 26.3.1", "known_error": "In our tests against HSE06 with spin–orbit coupling, r²SCAN's mean masses were 8% off for the electrons of 12 semiconductors and 13% off for the holes of nine, which were mostly too light."}, "notes": ["A carrier's mass is the harmonic mean over directions.", "The distance to the next band is the least at one k-point, among the states within 0.1 eV of the edge.", "Values are capped at 50 mₑ. A heavier mass is only rough, and the interpolation's noise can make it far too light.", "Coordinates of k are in the reciprocal axes of the conventional cell.", "The remaining notes are on the crystal's structure and ground state.", "The gap in r²SCAN is typically 20 to 30% too narrow, by our tests."], "values": {"electron_mass_mₑ": 0.36, "electron_masses_by_direction_mₑ": {"at 8° from [101]": 0.37, "across that direction": 0.35}, "electron_density_of_states_mass_mₑ": 0.35, "effective_density_of_conduction_states_at_300_K_per_cm3": 5.2e+18, "conduction_bottom_at": "Γ", "distance_to_the_next_conduction_band_eV": 1.34, "hole_mass_mₑ": 1.9, "hole_masses_by_direction_mₑ": {"along b": 0.74, "along a": 4.5, "normal to the ab plane": "over 50"}, "hole_density_of_states_mass_mₑ": 3.5, "effective_density_of_valence_states_at_300_K_per_cm3": 1.7e+20, "valence_top_at": "zone-boundary point k = (0, 0, 0.5)", "distance_to_the_next_valence_band_eV": 0.22}, "structure": {"cell": {"a": 5.958, "b": 4.324, "c": 8.11, "beta": 96.34}, "sites": [["Na", "2e", 0.2146, 0.25, 0.3639], ["Na", "2e", 0.2643, 0.25, 0.8943], ["H", "2e", 0.6212, 0.25, 0.7403], ["S", "2e", 0.7697, 0.25, 0.8779], ["Br", "2e", 0.7278, 0.25, 0.3748]], "relaxed_in": "r²SCAN", "starting_structure": "a calculated one from the Alexandria database"}, "ground_state": {"method": "r²SCAN", "program": "dft", "energy_above_hull_meV_per_atom": 5, "magnetic_order": "none"}, "notes_on_the_results": {"notes": ["Holes, whose edge lies at the zone-boundary point k = (0, 0, 0.5): 0.74 mₑ along b, 4.45 along a and 60 normal to the ab plane, with a harmonic mean of 1.87. Their density-of-states mass, with all bands and valleys, is 3.51 mₑ. At the edge's own wavevector, the next band lies 0.44 eV lower. Among the states within 0.1 eV of the edge, that vertical distance falls to about 0.22 eV."]}, "run_times": {"this_property": ["r²SCAN single point with band energies, 2 runs (10 atoms, 48 k-points): 6 s (bands at 41 k-points) and 7 s (bands at 77 k-points) on 4 vCPUs (AMD EPYC).", "r²SCAN single point with band energies, 4 runs (10 atoms, 48 k-points): from 6 s (bands at 188 k-points) to 11 s (bands at 320 k-points) on 16 vCPUs (Intel Xeon), summing to 33 s.", "BoltzTraP2, band interpolation and Boltzmann transport (10 atoms, 4 bands, 536 irreducible k-points): 31 s on 4 vCPUs (AMD EPYC).", "Together these used 12 vCPU-minutes."]}}